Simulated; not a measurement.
{"formula": "Ca3Ge2As4", "space_group": "P2_1/c", "property": "point defect", "of": {"defect": "Se on As's site", "site": ["As", "4e", 0.0027, 0.5595, 0.7453]}, "method": {"name": "DD-RSH-CAM supercell at one k-point, with the atoms held where r²SCAN left them after a search in PBEsol, and corrected for its size", "program": "VASP 6.6.1, with our DFT code for the band gap and the permittivities, and pydefect 0.10.1 for the correction", "known_error": "Seventeen donors' levels were 0.19 eV from measured ones on average, but the six deeper than 0.1 eV were 0.4 off and the worst 1.7."}, "notes": ["VASP then ran DD-RSH-CAM on four of the defect's structures and on the perfect cell, with the atoms held. Those are the states that were stable in r²SCAN or might become so, and the hybrid hasn't tested any other charge. The valence-band top is the perfect cell's highest level, moved by r²SCAN's step from its k-point to the true top, and the gap of 1.3 eV is DD-RSH-CAM's by our DFT code. DD-RSH-CAM's share of exact exchange falls from 100% at short range to 10% at long range, which is the inverse of the crystal's electronic permittivity, and is half way between at 0.4 Å.", "Only the nearest neighbours are listed, so longer bonds may be left out."], "caution": "Some of these results are doubtful; see the notes after them.", "values": {"host_band_gap_eV": 1.26, "stable_charges": [1, -1], "further_charges_may_be_stable": true, "transition_levels": [{"charges": "+1/-1", "above_valence_band_eV": 1.16, "below_conduction_band_eV": 0.1}]}, "structure": {"cell": {"a": 7.311, "b": 17.932, "c": 7.271, "beta": 111.66}, "sites": [["Ca", "4e", 0.2176, 0.1833, 0.0127], ["Ca", "4e", 0.2556, 0.0583, 0.5115], ["Ca", "4e", 0.2627, 0.5616, 0.5022], ["Ge", "4e", 0.2096, 0.6271, 0.0311], ["Ge", "4e", 0.3185, 0.7409, 0.9205], ["As", "4e", 0.0027, 0.5595, 0.7453], ["As", "4e", 0.03, 0.6862, 0.2238], ["As", "4e", 0.4857, 0.1954, 0.7684], ["As", "4e", 0.4946, 0.0659, 0.2526]], "relaxed_in": "r²SCAN", "starting_structure": "a measured one from the Crystallography Open Database"}, "ground_state": {"method": "r²SCAN", "program": "our DFT code", "energy_above_hull_meV_per_atom": 0, "magnetic_order": "none"}, "notes_on_the_results": {"notes": ["Charges from +1 to −1 were calculated, in a supercell of 108 atoms whose images lie 12.1 Å apart. There, at one mean-value k-point, away from Γ, VASP relaxed twelve defect structures with PBEsol, and then, with r²SCAN, the best at each charge that the defect held. A relaxation stops, often at its first step in the second functional, once it is predicted to gain under 4 meV more in the first or 8 meV in the second, and that gain is counted. One that runs out of steps may have up to 50 meV left. The size correction (after Kumagai and Oba) uses a static permittivity of 16.3 to 17.7 by axis. Of three sites it is on the one that is lowest at a charge of +1, by 0.49 and 0.57 eV in PBEsol. Its other charges were started only there, and on another site its levels may differ. Of the four sites that As has, only three were calculated.", "As the Fermi level rises through the gap, the defect's charge goes from +1 to −1. (+1/−1) lies 1.16 eV above the valence-band top and 0.10 eV below the conduction-band bottom. It takes more than one electron at once, but there the charge 0 lies 0.07 eV higher by a hydrogen-like estimate, so near that a negative U isn't shown.", "Counting from the valence-band top, the study from r²SCAN's energies, in HSE06's gap of 1.2 eV, has (+1/−1) at 1.02 eV. That puts (+1/−1) 0.20 eV below HSE06's conduction-band bottom.", "At a charge of +1, it has 1 Ge at 2.49 Å and 1 Ca at 3.02 Å, where As had 1 Ge at 2.40 Å and 1 Ca at 2.97 Å. At a charge of −1, it has 5 Ca at 2.81 to 3.16 Å and 1 Ge at 2.94 Å, where As had 1 Ge at 2.40 Å and 4 Ca at 2.97 to 3.04 Å, and lies 0.5 Å off the site.", "The level (+1/−1) lies so near the conduction-band bottom that the charge −1 may not be stable.", "The remaining notes are on the crystal's structure and ground state.", "At its size, the gap in r²SCAN is typically 20 to 40% too narrow, by our tests, and can be under half the real one."]}, "run_times": {"this_property": ["Our DFT code, r²SCAN DFPT permittivity and Born charges with their ground state (36 atoms, 24 k-points, 50-point k-mesh for the density and further k-points of its own for the field's response): 9.2 min on 16 vCPUs (AMD EPYC).", "Our DFT code, RPA@r²SCAN dielectric matrix at one q-point with its ground state (36 atoms, 2 k-points, 3,696 empty bands, 100 eV screening cutoff): 10 min on 16 vCPUs (Intel Xeon).", "Our DFT code, DD-RSH-CAM single point (36 atoms, 10 k-points): 10 min on 32 vCPUs (Intel Xeon).", "Our DFT code, DD-RSH-CAM's screened stand-in single point with band energies (36 atoms, 10 k-points, bands at 2 k-points): 7.0 min on 32 vCPUs (AMD EPYC).", "Our DFT code, r²SCAN single point (36 atoms, 12 k-points): 30 s on 4 vCPUs (AMD EPYC).", "Our DFT code, HSE06 single point with band energies (36 atoms, 10 k-points, bands at 2 k-points): 5.3 min on 32 vCPUs (Intel Xeon).", "Our DFT code, r²SCAN single point with band energies (36 atoms, 24 k-points, bands at 4 k-points): 18 s on 16 vCPUs (AMD EPYC).", "Our DFT code, r²SCAN DFPT Γ-point phonons, permittivity and Born charges with their ground state (36 atoms, 24 k-points, 50-point k-mesh for the density and further k-points of its own for the field's response): 17 min on 16 vCPUs (Intel Xeon).", "pydefect, finite-size charge corrections, 28 runs: 2 to 7 s each on 4 vCPUs, summing to 98 s.", "Its runs, timed or not, include those on the perfect crystal, and the semilocal search for the defect's structures."]}}